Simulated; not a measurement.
{"material": "amorphous La₅₉Si₃₀Zr₁₁ oxide", "nominal_atomic_percent": {"La": 21.81, "O": 63.03, "Si": 11.09, "Zr": 4.07}, "how_its_cells_were_made": "The learned potential PET-MAD-S 1.6 cooled 6 melts of about 100 atoms (starting temperature 3700 to 4500 K) at 82 to 98 K/ps, with its pressure corrected to DFT's, to 45% of their starting temperature, and then to 300 K in a few ps. VASP, in r²SCAN+rVV10 without spin, then relaxed each glass's atoms and volume at 0 K. Springs kept the hot anions from pairing. So fast a quench leaves more disorder than a real glass has, and the composition may really crystallise or unmix.", "cell": "Number 3 of 6. One cell's values scatter about the glass's.", "atoms_in_the_cell": {"La": 22, "O": 63, "Si": 11, "Zr": 4}, "structure": {"method": "A learned potential's quench, last relaxed in r²SCAN+rVV10 by our DFT code.", "cubic_cell_side_angstrom": 11.475, "positions_angstrom": {"La": [[2.84, 4.48, 7.64], [9.53, 2.63, 3.75], [8.87, 8.08, 0.28], [0.55, 0.08, 9.05], [9.15, 5.09, 8.83], [11.03, 2.59, 0.15], [8.15, 0.41, 1.02], [3.6, 1.02, 10.58], [0.94, 8.65, 6.14], [4.71, 8.57, 4.79], [7.91, 8.47, 7.28], [5.68, 6.09, 11.09], [0.66, 10.54, 1.08], [5.69, 4.38, 4.72], [1.98, 6.19, 0.49], [3.7, 8.73, 8.71], [4.33, 0.44, 2.79], [6.79, 0.7, 5.16], [8.64, 1.32, 9.11], [9.59, 9.53, 3.73], [3.31, 0.31, 6.61], [1.79, 3.87, 4.12]], "O": [[8.09, 5.43, 11.19], [8.39, 2.75, 11.42], [4.53, 6.34, 8.94], [10.0, 9.67, 6.16], [2.47, 8.06, 4.29], [1.54, 1.96, 7.76], [0.31, 11.08, 3.39], [8.74, 7.13, 2.79], [9.64, 6.55, 6.8], [10.2, 0.66, 10.56], [4.1, 3.0, 9.16], [9.48, 3.95, 6.5], [7.38, 2.8, 4.52], [10.52, 3.11, 8.96], [0.14, 9.34, 8.29], [3.23, 10.81, 1.01], [7.6, 8.42, 4.76], [6.05, 6.59, 3.59], [6.77, 0.4, 2.84], [5.01, 9.52, 2.67], [10.47, 5.11, 4.45], [10.81, 6.58, 0.75], [11.08, 9.25, 10.82], [4.8, 10.97, 4.99], [6.06, 9.57, 8.42], [5.14, 2.05, 6.35], [7.12, 6.38, 8.63], [7.52, 3.32, 8.72], [6.4, 4.12, 1.23], [0.09, 1.95, 4.96], [2.39, 1.21, 4.18], [9.15, 8.43, 9.28], [1.54, 5.18, 9.69], [6.47, 8.19, 0.27], [0.17, 3.95, 2.07], [3.45, 4.61, 5.36], [5.91, 0.78, 8.94], [5.53, 4.68, 7.23], [9.23, 0.32, 4.88], [10.35, 0.77, 7.32], [4.92, 1.95, 0.82], [1.97, 7.74, 10.09], [5.02, 10.41, 10.61], [1.12, 11.11, 5.88], [4.4, 3.29, 2.96], [8.01, 5.73, 4.97], [1.32, 6.1, 2.88], [9.41, 9.93, 1.54], [1.86, 6.88, 7.62], [11.13, 6.93, 9.24], [8.96, 4.34, 1.98], [10.04, 1.43, 1.87], [3.94, 4.54, 0.62], [3.94, 7.4, 0.41], [1.57, 8.43, 1.76], [5.63, 7.32, 6.7], [7.62, 10.89, 10.33], [8.06, 11.12, 7.13], [0.91, 4.25, 6.35], [11.38, 8.01, 3.87], [2.83, 11.01, 8.87], [1.33, 1.06, 11.18], [3.2, 9.34, 6.63]], "Si": [[1.27, 6.66, 9.11], [6.22, 10.73, 9.54], [7.98, 4.12, 0.7], [9.51, 11.2, 6.38], [1.37, 7.72, 3.18], [7.57, 6.99, 3.95], [4.85, 3.46, 1.41], [9.47, 5.38, 5.7], [10.77, 8.55, 9.41], [0.92, 0.55, 4.55], [5.72, 6.18, 7.84]], "Zr": [[10.58, 5.67, 2.43], [11.33, 2.77, 7.06], [5.71, 2.73, 8.13], [4.68, 9.16, 0.82]]}}, "density": {"method": "The volume that VASP's r²SCAN+rVV10 gave after the learned potential's quench.", "known_error": "It was 4% from the measured density (root mean square) in 45 oxide glasses and dense films.", "g_per_cm3": 5.21}, "thermal_conductivity": {"method": "Calculated by the harmonic theory of Allen and Feldman, in r²SCAN+rVV10 without spin, by our plane-wave PAW DFT code. That relaxed the cell's atoms again at its volume, to 0.003 eV/Å, and found its force constants by perturbation theory, at 500 eV and Γ. They were interpolated to 4×4×4 wavevectors, with the long-ranged forces of the Born charges. A mode's diffusivity sums its couplings to the others by the heat flux, and we gave that sum's delta function a Gaussian's standard deviation of 0.98 meV, which is four spacings of the lower half of the modes. The modes have Bose–Einstein statistics, and the structure is frozen at every temperature. Anharmonicity, the long free paths of sound waves, any electrons' heat and a film's interfaces are left out.", "known_error": "It usually reads low, and it failed its check on films. For about 55 bulk oxide glasses at room temperature, it gave a median 0.8 of the measured value, and 0.65 to 1.1 for eight in ten. About a quarter of those were measured as diffusivities, which we multiplied by our own heat capacities. For 19 oxide and nitride films the median was 0.8 too, but that range was 0.5 to 1.6, and it predicted the changes between one laboratory's films no better than assuming none. In–Zn and In–Ga–Zn oxides read 0.45 to 0.75, and no oxide of Hf or Zr could be checked. Other temperatures are nearly unchecked, and the cold values can be much lower still, as Si₃N₄'s was at 100 K.", "at_300_k_w_per_m_k": 0.652, "along_x_y_and_z_at_300_k_w_per_m_k": [0.688, 0.594, 0.676], "by_temperature_w_per_m_k": {"100 K": 0.363, "150 K": 0.48, "200 K": 0.559, "250 K": 0.614, "300 K": 0.652, "400 K": 0.7, "500 K": 0.728, "600 K": 0.744}}, "dielectric_response": {"method": "Perturbation theory in r²SCAN+rVV10 by our DFT code, on a shifted 2×2×2 mesh, with the ions' part from the harmonic modes at Γ. One soft mode can dominate that part in a cell.", "known_error": "These weren't themselves checked against measurements. In 356 oxide cells both constants were a median 2% above those of a method in VASP, whose static constant erred by about 25% against measured oxides. That one was 1.6 to 1.8 times too high for five of nine films with much La or Zr, and only 0.4 to 0.6 of the four highest measured constants, those of Nb₂O₅, SrTa₂O₆, LaLuO₃ and a bismuth borate.", "electronic_dielectric_constant": 3.64, "static_dielectric_constant": 18.0, "mean_born_charges_e": {"La": 4.04, "O": -2.25, "Si": 3.18, "Zr": 4.51}}, "run_times": ["r²SCAN+rVV10 relaxation, perturbation theory with a field and Allen–Feldman sums in our DFT code (100 atoms): 634 s on 16 vCPUs (AMD EPYC)."]}